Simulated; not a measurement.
{"subject": "Diffusion of one Mn adatom on Ru(0001) under 3% of biaxial compression", "series": ["Adatoms on Ru(0001) under 3% of biaxial compression, in which the adatom changes", "Mn adatoms on Ru(0001), under strain, in which the biaxial strain changes"], "substrate": "The cell has Ru₆₄ and one adatom, in 10.46 × 10.46 Å at 60°, and is 21.9 Å high. It was cut from the hcp crystal (a = 2.697 Å in r²SCAN+rVV10, and r²SCAN+rVV10's c/a of 1.577), with close-packed rows along x, and its lowest 32 atoms are held. The clean slab was relaxed in each semilocal method, also from one random shake, which found nothing lower by over 0.02 eV. No other reconstruction was tried, whatever the real face does.", "method": {"r²SCAN+rVV10": "Plane-wave PAW in the DFT code, with a cutoff of 510 eV (the middle of a smooth one), 3 × 3 k-points centred on Γ, Gaussian smearing of 0.15 eV extrapolated to zero, and a dipole correction. Spin is collinear, with a free moment. Each site and saddle is converged to 0.03 eV/Å on DFT's own forces, and each saddle's DFT curvature along its path is negative or nearly zero, unless a doubt says otherwise. Forces had an SCF tolerance of 1e-6 eV an atom, which is looser than the default. Each energy had the default, and the program's search for lower electronic states.", "PBEsol": "Converged in the same way at its own lattice constant (-0.2%), with a cutoff of 420 eV. Its points began at r²SCAN+rVV10's, and it had no search of its own for other sites or paths.", "RPBE": "Converged in the same way at its own lattice constant (+1.4%), with a cutoff of 420 eV. Its points began at r²SCAN+rVV10's, and it had no search of its own for other sites or paths.", "search": "The learned potential PET-OMat-S v1.0.0, corrected to this case's 11 r²SCAN+rVV10 points, proposed the structures. From 6 unlike places it found 2 sites and traced 2 paths between sites, and 4 exchanges with one surface atom, of which DFT followed the lowest if it came within about 0.6 eV of the hops. Every energy here is DFT's, but which sites a saddle joins, and the stability of each point in other directions, rest on that corrected potential. An exchange that DFT didn't follow can still end far below the adatom's lowest site.", "left_out": "The energies have no zero-point or thermal part, and no spin–orbit coupling. The cell is neutral, and the surface has no defects but those named."}, "known_errors": ["No measurement on a strained, capped, alloyed or partly covered metal was compared. Against 87 measured barriers on flat faces, mostly of metals, r²SCAN+rVV10's median error is 26% (0.08 eV), more often too high than too low, which misses our mark of 20%. Between cases that share an adatom or a substrate and differ by over 0.1 eV, it has the right order in 169 of 186 pairs, with a mean error of 47% of the mean difference. The measurements have errors too, and those of different laboratories sometimes differ severalfold. On the 67 that all three have, the median errors are 25% in r²SCAN+rVV10, 26% in PBEsol and 19% in RPBE.", "Against 26 measured adsorption energies of metal atoms, nearly all on metals, r²SCAN+rVV10's median error is 26% (0.53 eV; always guessing the measured median gives 15%), and it binds too strongly in 21. That misses our mark of 10%.", "A harder search from other starts, begun on another potential, was made for 24 random cases of this sort. It changed none of 31 barriers by over 0.03 eV, and 2 more had a value in only one of the searches. Rearranged structures are only met by chance, and it met one over 0.1 eV below the usual search's lowest in 1 of those cases. In one its lowest site was 1.6 eV (20%) higher.", "In 15 random cases on flat metals, two more layers with a finer k-mesh and more vacuum changed barriers by a mean of 0.01 eV (2% of their mean size) and at most 0.03 eV, and adsorption energies by a mean of 0.04 eV (1% or less of their mean size) and at most 0.14 eV. In 1 case the larger cell gave no barrier. In one more the two cells' lowest sites were unlike structures, 2.8 eV apart.", "In 11 random cases on flat metals, a wider cell changed barriers by a mean of 0.01 eV (3% of their mean size) and at most 0.07 eV, and adsorption energies by a mean of 0.04 eV (1% of their mean size) and at most 0.11 eV. In one more the two cells' lowest sites were unlike structures, 1.1 eV apart."], "meanings": "An adsorption energy is from the clean slab and the free atom, and is negative where the atom binds. A barrier for hopping is the highest saddle on the lowest route that was found from the adatom's lowest site to a copy of it, less that site's energy. A structure counts as rearranged, and not as a site, if an atom of the slab has left its place, or if the adatom lies over 2 Å below where it would touch the slab from above (by covalent radii).", "energies_eV": {"barrier for hopping, in the easiest direction": {"r²SCAN+rVV10": 0.117, "PBEsol": 0.163, "RPBE": 0.124}, "adsorption energy": {"r²SCAN+rVV10": -3.531, "PBEsol": -3.862, "RPBE": -2.967}}, "agreement_between_methods": ["The barrier for hopping spans 0.046 eV among these 3 methods, or 34% of their mean size.", "The adsorption energy spans 0.895 eV among these 3 methods, or 26% of their mean size.", "They agree on the sign of each energy that more than one of them gives."], "rates_per_second": {"about": "At 25, 100, 250 and 400 °C, for crossing one copy of that saddle from the site that its barrier counts from, by transition-state theory with no tunnelling or recrossing. Every method takes r²SCAN+rVV10's prefactors, which treat the adatom alone, on a held slab, as a quantum harmonic oscillator. The prefactors haven't been checked against measurements, and an error of 0.1 eV in a barrier changes a rate 49-fold at 25 °C and 5.6-fold at 400 °C.", "hopping, in the easiest direction": {"prefactor": "2.0e12, 2.0e12, 2.0e12, 2.0e12 (from vibrations of 2.5, 2.5 and 5.9 THz at the site, and 2.9 and 6.1 THz across the saddle)", "note": "The barrier is under 3 kT from 250 °C in r²SCAN+rVV10 and RPBE, and from 400 °C in PBEsol. The motion is then no longer by separate hops, and the rate is only a scale.", "r²SCAN+rVV10": "2.1e10, 5.3e10, 1.5e11, 2.7e11", "PBEsol": "3.6e9, 1.3e10, 5.5e10, 1.2e11", "RPBE": "1.6e10, 4.3e10, 1.3e11, 2.4e11", "fastest_over_slowest": "6, 4.2, 2.8, 2.2"}}, "routes_in_r²SCAN+rVV10": {"barrier for hopping, in the easiest direction": "Routes of this height span the whole plane. On the corrected potential one of them has 2 moves, of 1.5 and 1.5 Å, and advances by (1.3, -2.3) Å."}, "sites_and_saddles_in_r²SCAN+rVV10": {"lowest site": {"place": "an hcp hollow (above an atom of the second layer)", "nearest_neighbours_A": "3 Ru at 2.54", "height_over_the_clean_slab's_outermost_atom_A": 2.02, "most_displaced_atom_of_the_slab": "Ru, by 0.05 Å", "adatom's_Bader_charge_e": 0.63, "adatom's_Hirshfeld_moment_muB": 4.43, "cell's_moment_muB": 3.85, "change_in_the_work_function_eV": -0.82, "atoms_around_the_adatom_A": "Mn 0.00 0.00 0.00; Ru 1.35 -0.78 -2.01; Ru 0.00 1.56 -2.01; Ru -1.35 -0.78 -2.01; Ru 2.62 1.51 -2.02; Ru 0.00 -3.02 -2.02; Ru -2.62 1.51 -2.02; Ru 0.00 0.00 -4.13"}, "saddle of the hop": {"energy_over_the_lowest_site_eV": 0.117, "place": "0.2 Å from a bridge", "nearest_neighbours_A": "2 Ru at 2.49, 1 Ru at 2.90", "height_over_the_clean_slab's_outermost_atom_A": 2.08, "most_displaced_atom_of_the_slab": "Ru, by 0.05 Å", "adatom's_Bader_charge_e": 0.63, "adatom's_Hirshfeld_moment_muB": 4.53, "cell's_moment_muB": 4.12, "change_in_the_work_function_eV": -0.88, "adatom's_rough_share_of_the_motion_along_the_path": 0.99, "atoms_around_the_adatom_A": "Mn 0.00 0.00 0.00; Ru 0.87 1.06 -2.07; Ru -0.49 -1.28 -2.07; Ru -1.78 1.03 -2.05; Ru 2.15 -1.24 -2.06; Ru -0.47 3.29 -2.08; Ru -3.08 -1.24 -2.08; Ru 3.46 1.02 -2.08; Ru 0.84 -3.51 -2.08"}, "other site 1": {"energy_over_the_lowest_site_eV": 0.091, "place": "an fcc hollow (above no atom of the second layer)", "nearest_neighbours_A": "2 Ru at 2.56, 1 Ru at 2.57", "height_over_the_clean_slab's_outermost_atom_A": 2.07, "most_displaced_atom_of_the_slab": "Ru, by 0.04 Å", "adatom's_Bader_charge_e": 0.64, "adatom's_Hirshfeld_moment_muB": 4.51, "cell's_moment_muB": 4.03, "change_in_the_work_function_eV": -0.86, "atoms_around_the_adatom_A": "Mn 0.00 0.00 0.00; Ru 1.34 0.77 -2.05; Ru -1.34 0.76 -2.05; Ru 0.00 -1.55 -2.05; Ru 0.00 3.01 -2.06; Ru 2.61 -1.52 -2.06; Ru -2.61 -1.52 -2.06"}}, "clean_surface": {"work_function_eV": {"r²SCAN+rVV10": 5.3, "PBEsol": 5.3, "RPBE": 4.97}, "top_layer's_d_band_centre_from_the_Fermi_level_eV": {"r²SCAN+rVV10": {"Ru": -1.7}}}, "free_atom": {"moment_muB": {"r²SCAN+rVV10": 5.0, "PBEsol": 5.0, "RPBE": 5.0}}, "run_times": ["r²SCAN+rVV10 relaxation of a bulk metal in the DFT code (2 atoms): 12 s on 8 vCPUs (AMD EPYC).", "r²SCAN+rVV10 relaxation of a clean slab (64 atoms): 314 s on 16 vCPUs (AMD EPYC).", "search for sites and paths on the learned potential PET-OMat-S v1.0.0 (65 atoms): 128 s on 8 vCPUs (Intel Xeon).", "r²SCAN+rVV10 single points that steer the search in the DFT code, 2 runs (65 atoms): 16 s each on one H100.", "search for sites and paths on the learned potential PET-OMat-S v1.0.0, corrected to the DFT points so far, 2 runs (65 atoms): 81 to 105 s each on 8 vCPUs (AMD EPYC, Intel Xeon).", "r²SCAN+rVV10 points that settle a minimum, and its search for lower states, in the DFT code, 2 runs (65 atoms): 36 to 38 s each on one H100.", "r²SCAN+rVV10 points that settle a saddle, and its search for lower states, in the DFT code (65 atoms): 43 s on one H100.", "r²SCAN+rVV10 single point of a clean slab, with the search for lower states, in the DFT code (64 atoms): 529 s on 16 vCPUs (Intel Xeon).", "r²SCAN+rVV10 states of a free atom in the DFT code (1 atoms): 39 s on 8 vCPUs (AMD EPYC).", "r²SCAN+rVV10 single points for the adatom's vibrations in the DFT code, 2 runs (65 atoms): 31 to 33 s each on one H100.", "PBEsol relaxation of a bulk metal in the DFT code (2 atoms): 8 s on 8 vCPUs (AMD EPYC).", "PBEsol relaxation of a clean slab, 2 runs (64 atoms): 22 to 298 s each on 16 vCPUs (AMD EPYC).", "PBEsol single point of a clean slab, with the search for lower states, in the DFT code (64 atoms): 291 s on 16 vCPUs (AMD EPYC).", "PBEsol states of a free atom in the DFT code (1 atoms): 10 s on 8 vCPUs (AMD EPYC).", "PBEsol points that settle a minimum, and its search for lower states, in the DFT code, 2 runs (65 atoms): 28 to 36 s each on one H100.", "PBEsol points that settle a saddle, and its search for lower states, in the DFT code (65 atoms): 55 s on one H100.", "RPBE relaxation of a bulk metal in the DFT code (2 atoms): 8 s on 8 vCPUs (AMD EPYC).", "RPBE relaxation of a clean slab, 2 runs (64 atoms): 23 to 290 s each on 16 vCPUs (AMD EPYC).", "RPBE single point of a clean slab, with the search for lower states, in the DFT code (64 atoms): 247 s on 16 vCPUs (AMD EPYC).", "RPBE states of a free atom in the DFT code (1 atoms): 13 s on 8 vCPUs (AMD EPYC).", "RPBE points that settle a minimum, and its search for lower states, in the DFT code, 2 runs (65 atoms): 22 to 25 s each on one H100.", "RPBE points that settle a saddle, and its search for lower states, in the DFT code (65 atoms): 29 s on one H100."]}